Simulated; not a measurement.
{"formula": "CaNbO2N", "space_group": "Pmc2_1", "property": "orbital make-up of the electronic states", "method": {"name": "r²SCAN, with Löwdin's projections of the states", "program": "our DFT code", "known_error": "In our tests on 61 crystals, our DFT code and VASP agreed within 0.05 eV on a centre and 1 point on a share nine times in ten, but another choice of orbitals often changes a share by 10 to 60% of itself, and typically moves a centre by 0.1 eV, or by 0.3 for an early metal's d and 0.7 for a metal's p."}, "notes": ["Our DFT code projects the states on free atoms' orbitals, made orthogonal by Löwdin's method, and our own script averages over energy, so counts and shares are approximate.", "A shell's centre is the mean energy of the middle 80% of its filled states, over all its element's atoms, and its marks are the means around their 10% and 90% points. Its count includes its share of the bonds, so a formally empty shell has one too.", "What a shell has below the lowest energy that is counted, as in the 2s bands of N, O and F, is left out, so its count can be short.", "Energies are from the valence-band top, and states are counted down to −12 eV. A shell may have gaps between its marks, so its centre is a mean and needn't be a level. Weight in a distant band can pull a mark far out, and the centre too.", "The shares of the highest filled and the lowest empty state are means over any states that are degenerate with them. Those within 0.3 eV can differ, since a flatter band nearby can outweigh that state.", "The rest of the states lies in shells that aren't named, such as most elements' outer s, or in no orbital, as between the atoms. Most metals' empty p shells aren't projected on, so their neighbours' counts and shares take in part of that weight.", "The empty d shell of Ca is projected on for the shares, and not for the counts.", "The d shell of Ca is wide enough to take in part of the neighbours' states, so its weight in the filled states can be too high.", "The remaining notes are on the crystal's structure and ground state.", "The gap in r²SCAN is typically 20 to 30% too narrow, by our tests."], "structure": {"cell": {"a": 7.794, "b": 5.575, "c": 5.719}, "sites": [["Ca", "2a", 0, 0.2376, 0], ["Ca", "2b", 0.5, 0.2525, 0.0872], ["Nb", "4c", 0.2547, 0.2632, 0.5567], ["O", "2a", 0, 0.3345, 0.5433], ["O", "2b", 0.5, 0.1537, 0.4954], ["O", "4c", 0.2035, 0.039, 0.222], ["N", "4c", 0.2965, 0.4602, 0.8126]], "relaxed_in": "r²SCAN", "starting_structure": "a calculated one from the Open Quantum Materials Database"}, "values": {"filled_shells": {"Nb 4d": {"electrons_per_atom": 2.7, "centre_eV": -3.74, "lower_mark_eV": -5.2, "upper_mark_eV": -1.4}, "O 2p": {"electrons_per_atom": 5.0, "centre_eV": -3.12, "lower_mark_eV": -5.0, "upper_mark_eV": -1.3}, "N 2p": {"electrons_per_atom": 4.2, "centre_eV": -1.9, "lower_mark_eV": -4.2, "upper_mark_eV": -0.5}}, "shares_within_0.3_eV_of_the_valence_band_top_percent": {"N 2p": 71, "O 2p": 14, "Nb 4d": 7, "Ca 3d": 5, "the rest": 2}, "shares_within_0.3_eV_of_the_conduction_band_bottom_percent": {"Nb 4d": 84, "O 2p": 10, "Ca 3d": 3, "N 2p": 1, "the rest": 2}, "shares_of_the_highest_filled_state_percent": {"N 2p": 81, "O 2p": 10, "Nb 4d": 4, "Ca 3d": 2, "the rest": 2}, "shares_of_the_lowest_empty_state_percent": {"Nb 4d": 81, "O 2p": 14, "Ca 3d": 3, "N 2p": 2, "the rest": 1}}, "ground_state": {"method": "r²SCAN", "program": "our DFT code", "energy_above_hull_meV_per_atom": 2, "magnetic_order": "none"}, "run_times": {"this_property": ["Our DFT code, r²SCAN single point with density of states, 2 runs (20 atoms, 100 k-points, 700-point k-mesh for the density of states): 52 to 59 s each on 16 vCPUs (AMD EPYC).", "Of these, the runs added for the analysis of the shells (methods run: r²SCAN) used 14 vCPU-minutes.", "Of these, the runs added for the analysis of the band edges (methods run: r²SCAN) used 16 vCPU-minutes.", "A calculation may also rest on runs that weren't added for it."]}}